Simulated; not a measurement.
{"conductor": "Cu (fcc)", "boundary": "Σ11 (332)[1-10] symmetric tilt boundary", "disorientation_deg": 50.5, "guest": "S", "series": ["The resistance that guests add to the Σ11 (332)[1-10] symmetric tilt boundary of Cu (fcc)", "The resistance that S adds to conductors' grain boundaries"], "method": "Landauer transmission at zero bias between two semi-infinite perfect crystals, from plane-wave PAW DFT in our DFT code, in r²SCAN, PBEsol and LAK (the meta-GGA of Lebeda, Aschebrock and Kümmel), all on one structure. The junction's potential comes from a slab of 143 atoms, with about 15 Å or more of each crystal, k-points that span 38 Å or more, a Gaussian smearing of 0.1 eV and no search for lower electronic states. Each crystal's potential comes from a bulk run of its own. The plane waves fade out smoothly around 450 eV in r²SCAN, 360 eV in PBEsol and 570 eV in LAK. The conductance per area, G, is averaged over the electrons' energies at 300 K, with the atoms at rest, and is summed over 513 inequivalent k-points in r²SCAN, which the program refined. With G₁ and G₂ the perfect crystals' ballistic conductances, the specific resistance is 1/G − (1/G₁ + 1/G₂)/2, a formula that takes the arriving electrons' directions to be randomised. 1 fΩ m² is 10⁻¹⁵ Ω m². Those sizes and methods are of the cell with 3.34 guests per nm². The clean boundary has the same cutoffs, in its own repeat.", "structure_found_by": "The clean boundary is flat, ordered and at 0 K. 1,352 trials on interatomic potentials, ranked by the learned potential PET-MAD, proposed its forms. r²SCAN relaxed the best in a periodic bicrystal, whose boundaries are about 12 Å apart, and this is the lowest that ended soundly, or the simplest that ties with it. It was then set between two perfect crystals at r²SCAN's lattice, which were held at the offset of that bicrystal's grains, and r²SCAN relaxed the 25 Å between them again, in a slab with about 7 Å or more of each. At 0.83 guests per nm², a learned potential proposed the guest's sites, r²SCAN relaxed 7 of them, and the lowest sound one was taken. Each denser cell starts from that site in a smaller repeat, with no new search, so it needn't be the lowest form at its coverage, and whether it would form wasn't calculated. Every cell was relaxed as a bicrystal with guests at one of its two boundaries, whose grains could part and slide, and then between perfect crystals as the clean one was. The guests are an ordered array, and not a random one. The dilute guest had no moment over 0.1 μB, so no cell has spin.", "tests": "On 15 ordered grain boundaries in 11 conductors, 25 Å of each crystal in the slab changed the resistance by at most 0.5%. Relaxing a region about 10 Å thicker around each of those boundaries changed its resistance by at most 2%. As a second code, SIESTA with TBtrans repeated 200 of our smaller ordered boundaries in PBEsol, on the same structures and by the same formula. Of those, 95 had a guest, and 183 were drawn at random. It gave no result on 2 more. Our DFT code's whole resistance differed from SIESTA's by a median 1.3%, and by at most 20%. In seven null tests, in which the guest was the host's own atom in a shaken supercell, the resistance came within 1.5% of the clean boundary's, and our margin for a real change is twice that. Without the refined run, what the guests add in the main method moved by a median 0.2% of the clean boundary's resistance, and by at most 3%, in 51 cells of 19 cases. A null test at copper's coherent twin was then 3.6% off, so without that run the margin is 7% at a boundary that reflects under a tenth.", "lab_check": "We found no usable measurement of what a known amount of an impurity adds to a boundary's resistance. On elemental metals' clean boundaries this method missed its lab check, as in earlier studies, since real polycrystals resisted up to several times as much.", "the_dilute_site": {"about": "In r²SCAN, PBEsol and RPBE, on r²SCAN's structures, scaled to each method's lattice, at a fixed length and at 0 K. A negative energy favours the boundary over the guest's lowest site in the bulk. In 20 tests, twice the area moved such an energy by about 0.04 eV on average (3 to 6% of the mean size), and by 0.2 eV at most. The lab check above isn't of these energies.", "sort": "an added atom", "distance_from_the_boundary's_plane_A": 0.48, "segregation_energy_eV": {"r²SCAN": -0.68, "PBEsol": -0.63, "RPBE": -0.58}}, "by_coverage": [{"guests_per_nm2": 0.83, "guests'_spacing_along_their_rows_and_between_those_A": [10.1, 11.9], "doubts": ["Some of these results are doubtful; see the notes after them."], "results": {"r²SCAN": {"specific_resistance_fOhm_m2": 0.279, "conductance_per_fOhm_m2": 0.8544, "perfect_crystal's_ballistic_conductance_per_fOhm_m2": 1.12, "percent_of_channels_reflected": 23.8, "program's_estimate_of_the_k_sum's_error_in_the_conductance_percent": 0.4}, "PBEsol": {"specific_resistance_fOhm_m2": 0.275, "conductance_per_fOhm_m2": 0.8571, "perfect_crystal's_ballistic_conductance_per_fOhm_m2": 1.12, "percent_of_channels_reflected": 23.6, "program's_estimate_of_the_k_sum's_error_in_the_conductance_percent": 0.5}, "LAK": {"specific_resistance_fOhm_m2": 0.285, "conductance_per_fOhm_m2": 0.8486, "perfect_crystal's_ballistic_conductance_per_fOhm_m2": 1.12, "percent_of_channels_reflected": 24.2, "program's_estimate_of_the_k_sum's_error_in_the_conductance_percent": 0.5}}, "clean_boundary's_specific_resistance_fOhm_m2": {"r²SCAN": 0.183, "PBEsol": 0.182, "LAK": 0.187}, "added_resistance_fOhm_m2": {"r²SCAN": 0.096, "PBEsol": 0.093, "LAK": 0.099}, "added_as_percent_of_the_clean": {"r²SCAN": 53, "PBEsol": 51, "LAK": 53}, "agreement": "All 3 methods with a value have it raise the resistance, by 51% to 53%.", "in_r²SCAN": {"guest's_neighbours_within_1.25_times_its_shortest_bonds_A": {"Cu": [2.23, 2.26, 2.26, 2.27, 2.32, 2.32, 2.36, 2.36]}, "widening_over_the_clean_boundary_A": 0.09, "grains'_slide_from_the_start_A": 0.06, "largest_change_in_a_distance_under_3.5_A_from_the_start_A": 0.06, "guest's_Bader_charge_e": -0.83}, "notes_on_the_results": {"doubts": ["In r²SCAN and PBEsol and LAK this cell or the clean one lacks the second, refined self-consistent run, so their difference is less sure."]}}, {"guests_per_nm2": 3.34, "guests'_spacing_along_their_rows_and_between_those_A": [2.5, 11.8], "doubts": ["Some of these results are doubtful; see the notes after them."], "results": {"r²SCAN": {"specific_resistance_fOhm_m2": 0.462, "conductance_per_fOhm_m2": 0.739, "perfect_crystal's_ballistic_conductance_per_fOhm_m2": 1.12, "percent_of_channels_reflected": 34.2, "program's_estimate_of_the_k_sum's_error_in_the_conductance_percent": 0.4}, "PBEsol": {"specific_resistance_fOhm_m2": 0.445, "conductance_per_fOhm_m2": 0.7487, "perfect_crystal's_ballistic_conductance_per_fOhm_m2": 1.12, "percent_of_channels_reflected": 33.3, "program's_estimate_of_the_k_sum's_error_in_the_conductance_percent": 0.5}, "LAK": {"specific_resistance_fOhm_m2": 0.48, "conductance_per_fOhm_m2": 0.7286, "perfect_crystal's_ballistic_conductance_per_fOhm_m2": 1.12, "percent_of_channels_reflected": 35.0, "program's_estimate_of_the_k_sum's_error_in_the_conductance_percent": 0.4}}, "clean_boundary's_specific_resistance_fOhm_m2": {"r²SCAN": 0.183, "PBEsol": 0.182, "LAK": 0.187}, "added_resistance_fOhm_m2": {"r²SCAN": 0.28, "PBEsol": 0.263, "LAK": 0.294}, "added_as_percent_of_the_clean": {"r²SCAN": 153, "PBEsol": 145, "LAK": 157}, "agreement": "All 3 methods with a value have it raise the resistance, by 145% to 157%.", "in_r²SCAN": {"guest's_neighbours_within_1.25_times_its_shortest_bonds_A": {"Cu": [2.3, 2.33, 2.38, 2.39, 2.45, 2.45, 2.58, 2.58], "S": [2.53, 2.53]}, "widening_over_the_clean_boundary_A": 0.38, "grains'_slide_from_the_start_A": 0.2, "largest_change_in_a_distance_under_3.5_A_from_the_start_A": 0.38, "guest's_Bader_charge_e": -0.64}, "notes_on_the_results": {"doubts": ["In r²SCAN and PBEsol and LAK this cell or the clean one lacks the second, refined self-consistent run, so their difference is less sure."]}}], "the_boundary": {"about": "In r²SCAN, for the clean boundary in the periodic bicrystal. A bond joins atoms within 3.05 Å. An atom is disturbed if its neighbours lie, as a root mean square, over a tenth of the shortest bond from their places in either grain.", "lattice_constants_A": [3.576, 3.576, 3.576], "energy_J_m2": 0.771, "excess_volume_A3_per_A2": 0.24, "repeat's_area_A2": 30.0, "the_boundary's_plane_is": "a glide plane", "disturbed_atoms_per_nm2": 40.0, "net_bonds_missing_per_nm2": 13.3, "shortest_distances_A": {"bicrystal": {"Cu–Cu": 2.35}, "bulk": {"Cu–Cu": 2.53}}}, "structure_at_3.34_guests_per_nm2": {"guest's_place_among_the_atoms_between_counted_from_0": 32, "repeat_in_the_plane_A": [[2.5284, 0.0, 0.0], [0.0, 11.8591, 0.0]], "lower_crystal": {"fills_the_heights_below_A": -0.263, "vectors_A": [[-2.5284, 0.0, 0.0], [0.0, -11.8591, 0.0], [1.2642, 2.1562, 0.3812]], "atoms_A": [["Cu", 0.001, 8.911, 6.026]]}, "atoms_between_A": [["Cu", 0.001, 9.994, -0.076], ["Cu", 1.265, 0.285, 0.315], ["Cu", 0.001, 2.436, 0.694], ["Cu", 1.265, 4.599, 1.062], ["Cu", 0.001, 6.767, 1.439], ["Cu", 1.265, 8.929, 1.826], ["Cu", 0.001, 11.074, 2.232], ["Cu", 1.265, 1.357, 2.619], ["Cu", 0.001, 3.523, 2.966], ["Cu", 1.265, 5.697, 3.327], ["Cu", 0.001, 7.864, 3.717], ["Cu", 1.265, 10.008, 4.142], ["Cu", 0.001, 0.277, 4.556], ["Cu", 1.265, 2.448, 4.881], ["Cu", 0.001, 4.627, 5.215], ["Cu", 1.265, 6.795, 5.593], ["Cu", 0.001, 8.944, 6.034], ["Cu", 1.265, 11.045, 6.512], ["Cu", 0.001, 1.376, 6.808], ["Cu", 1.265, 3.574, 7.111], ["Cu", 0.001, 5.736, 7.47], ["Cu", 1.265, 7.88, 7.882], ["Cu", 0.001, 9.911, 8.515], ["Cu", 1.265, 0.271, 8.726], ["Cu", 0.001, 2.565, 9.007], ["Cu", 1.265, 4.75, 9.375], ["Cu", 0.001, 6.928, 9.741], ["Cu", 0.001, 11.035, 10.707], ["Cu", 1.265, 1.457, 10.813], ["Cu", 1.265, 8.815, 10.781], ["Cu", 0.001, 3.849, 11.293], ["Cu", 1.265, 5.99, 11.624], ["S", 0.001, 2.116, 12.801], ["Cu", 1.265, 11.731, 12.799], ["Cu", 0.001, 9.627, 12.916], ["Cu", 1.265, 7.576, 13.415], ["Cu", 0.001, 5.416, 13.748], ["Cu", 1.265, 3.327, 14.421], ["Cu", 0.001, 0.952, 14.825], ["Cu", 1.265, 10.641, 15.008], ["Cu", 0.001, 8.534, 15.365], ["Cu", 1.265, 6.39, 15.728], ["Cu", 0.001, 4.301, 16.263], ["Cu", 1.265, 2.11, 16.656], ["Cu", 0.001, 11.757, 16.983], ["Cu", 1.265, 9.601, 17.308], ["Cu", 0.001, 7.456, 17.666], ["Cu", 1.265, 5.346, 18.129], ["Cu", 0.001, 3.188, 18.534], ["Cu", 1.265, 1.006, 18.893], ["Cu", 0.001, 10.699, 19.237], ["Cu", 1.265, 8.544, 19.597], ["Cu", 0.001, 6.414, 20.015], ["Cu", 1.265, 4.263, 20.422], ["Cu", 0.001, 2.095, 20.791], ["Cu", 1.265, 11.787, 21.156], ["Cu", 0.001, 9.632, 21.518], ["Cu", 1.265, 7.49, 21.914], ["Cu", 0.001, 5.34, 22.312], ["Cu", 1.265, 3.178, 22.693], ["Cu", 0.001, 1.015, 23.063], ["Cu", 1.266, 10.716, 23.439], ["Cu", 0.001, 8.568, 23.822], ["Cu", 1.266, 6.416, 24.212], ["Cu", 0.001, 4.259, 24.593]], "upper_crystal": {"fills_the_heights_above_A": 24.777, "vectors_A": [[2.5284, 0.0, 0.0], [0.0, 11.8591, 0.0], [-1.2642, -2.1562, 0.3812]], "atoms_A": [["Cu", 0.002, 3.18, 18.487]]}}, "run_times": ["r²SCAN relaxation between two leads, in our DFT code (100 atoms): 18 s on one H200.", "r²SCAN relaxation of a bicrystal and its third vector, in our DFT code, 2 runs (248 to 249 atoms): 211 to 282 s each on 32 vCPUs (Intel Xeon).", "r²SCAN relaxation between two leads, in our DFT code, in which at least one calculation stopped for want of memory: 916 s on 32 vCPUs (Intel Xeon).", "r²SCAN relaxation between two leads, in our DFT code, 2 runs (101 to 393 atoms): 348 to 1,060 s each on 32 vCPUs (AMD EPYC, AMD EPYC 9755).", "r²SCAN transmission in our DFT code (561 atoms): 1,039 s on one H100.", "PBEsol transmission in our DFT code (561 atoms): 891 s on one H100.", "LAK transmission in our DFT code (561 atoms): 2,788 s on one H100.", "r²SCAN transmission in our DFT code, 2 runs (142 to 143 atoms): 569 to 1,416 s each on 32 vCPUs (AMD EPYC).", "PBEsol transmission in our DFT code, 2 runs (142 to 143 atoms): 1,236 to 2,324 s each on 32 vCPUs (Intel Xeon).", "LAK transmission in our DFT code, 2 runs (142 to 143 atoms): 1,688 to 1,920 s each on 32 vCPUs (AMD EPYC, Intel Xeon).", "r²SCAN relaxation of a bicrystal and its third vector, in our DFT code, 2 runs (62 to 63 atoms): 63 to 130 s each on 16 vCPUs (Intel Xeon 6975P-C, Intel Xeon Platinum 8375C)."]}